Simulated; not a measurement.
{"formula": "Cd2SnGeP4", "space_group": "I-4", "property": "point defect", "of": {"defect": "Sn on Cd's site", "site": ["Cd", "2a", 0, 0, 0]}, "method": {"name": "HSE06 supercell at one k-point, with the atoms held where r²SCAN left them after a search in PBEsol, and corrected for its size", "program": "VASP 6.6.1, with our DFT code for the band gap and the permittivities, and pydefect 0.10.1 for the correction", "known_error": "This sort of defect wasn't checked systematically, but donors' levels deeper than 0.1 eV were 0.3 eV from measured ones on average, and anion vacancies' 0.5 eV."}, "notes": ["VASP then ran HSE06 on four of the defect's structures and on the perfect cell, with the atoms held. Those are the states that were stable in r²SCAN or might become so, and the hybrid hasn't tested any other charge. The valence-band top is the perfect cell's highest level, moved by r²SCAN's step from its k-point to the true top, and the gap of 1.4 eV is HSE06's by our DFT code. These values leave out spin–orbit coupling, which hardly changes the ground state's gap.", "Only the nearest neighbours are listed, so longer bonds may be left out."], "caution": "Some of these results are doubtful; see the notes after them.", "values": {"host_band_gap_eV": 1.4, "stable_charges": null, "transition_levels": [{"charges": "+2/+1", "above_valence_band_eV": null, "below_conduction_band_eV": null}, {"charges": "+1/0", "above_valence_band_eV": null, "below_conduction_band_eV": null}]}, "structure": {"cell": {"a": 5.845, "c": 11.227}, "sites": [["Cd", "2a", 0, 0, 0], ["Cd", "2c", 0, 0.5, 0.25], ["Sn", "2b", 0, 0, 0.5], ["Ge", "2d", 0, 0.5, 0.75], ["P", "8g", 0.2293, 0.2649, 0.6309]], "relaxed_in": "r²SCAN", "starting_structure": "a calculated one from the Open Quantum Materials Database"}, "ground_state": {"method": "r²SCAN", "program": "our DFT code", "energy_above_hull_meV_per_atom": 4, "magnetic_order": "none"}, "notes_on_the_results": {"notes": ["Charges from +2 to −4 were calculated, in a supercell of 48 atoms whose images lie 10.8 Å apart. There, at one mean-value k-point, away from Γ, VASP relaxed 27 defect structures with PBEsol, and then, with r²SCAN, the best at each charge that the defect held. A relaxation stops, often at its first step in the second functional, once it is predicted to gain under 4 meV more in the first or 8 meV in the second, and that gain is counted. One that runs out of steps may have up to 50 meV left. The size correction (after Kumagai and Oba) uses a static permittivity of 13.4. Of two sites it is on the one that is lowest at a charge of +2, by 0.11 eV in PBEsol. Its other charges were started only there, and on another site its levels may differ.", "As the Fermi level rises through the gap, the defect's charge seems to go from +2 to +1, then 0. (+2/+1) isn't settled: at a charge of +1, the study in r²SCAN, with self-interaction taken out, traps its electron, and the hybrid binds it less than that study does, and by under 0.6 eV if at all, on a structure from that study. (+1/0) isn't settled: at a charge of +1, the study in r²SCAN, with self-interaction taken out, traps its electron, and the hybrid binds it less than that study does, and by under 0.6 eV if at all, on a structure from that study. It isn't known whether the defect can turn negative.", "Counting from the valence-band top, the study from r²SCAN's energies, in the same gap, has (+2/+1) at 1.09 eV; (+1/0) not settled. That study's energy at a charge of +1 isn't plain r²SCAN's, whose self-interaction tends to spread a carrier. The trapped electron's energy is taken from its orbital, as calculated in the same structure without that carrier. Not all of that study's levels are settled.", "At a charge of +2, it has 4 P at 2.54 Å, where Cd had 4 P at 2.56 Å.", "With self-interaction taken out, the study in r²SCAN traps an electron 0.31 eV from the conduction-band bottom, at a charge of +1. Methods can differ by half an eV or more on such a carrier, even on one structure.", "At a charge of −4 at least one starting structure didn't settle, or rearranged the whole cell, and is left out.", "These further numbers aren't settled. A state at a charge of +1 isn't counted, since a carrier is bound less than in r²SCAN with its self-interaction taken out. If it is counted, then by HSE06's own states, at +2, +1 and 0, (+2/+1) lies 0.15 eV below the conduction-band bottom, and (+1/0) lies 0.01 eV inside the conduction band.", "The remaining notes are on the crystal's structure and ground state.", "At its size, the gap in r²SCAN is typically 20 to 40% too narrow, by our tests, and can be under half the real one."]}, "run_times": {"this_property": ["Our DFT code, r²SCAN single point (8 atoms, 4×4×4 k-mesh): 6 s on 4 vCPUs (Intel Xeon 6975P-C).", "Our DFT code, HSE06 single point with band energies (8 atoms, 75 k-points, bands at 3 k-points): 63 s on 16 vCPUs (AMD EPYC).", "Our DFT code, r²SCAN single point with band energies (8 atoms, 5×5×5 k-mesh, bands at 4 k-points): 11 s on 4 vCPUs (AMD EPYC).", "Our DFT code, r²SCAN DFPT Γ-point phonons, permittivity and Born charges with their ground state (8 atoms, 128 k-points, further k-points of its own for the field's response): 97 s on 16 vCPUs (AMD EPYC).", "pydefect, finite-size charge corrections, 38 runs: 2 to 3 s each on 4 vCPUs, summing to 79 s.", "Its runs, timed or not, include those on the perfect crystal, and the semilocal search for the defect's structures."]}}